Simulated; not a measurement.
{"formula": "CsLa2CuSe3S", "space_group": "Cmcm", "property": "effective masses", "method": {"name": "r²SCAN+rVV10 without spin–orbit coupling or phonons, as the bare bands' conductivity masses, averaged over each edge's carriers at 300 K", "program": "The DFT code and BoltzTraP2 26.3.1", "known_error": "We have no test on bands as narrow as its holes', whose masses depend strongly on the functional, and whose real carriers often hop as small polarons, while in our tests the electrons' masses of 12 semiconductors were 8% off HSE06's."}, "notes": ["A carrier's mass is the harmonic mean over directions.", "The distance to the next band is the least at one k-point, among the states within 0.1 eV of the edge.", "Spin–orbit coupling splits a degenerate valence top, and can make the holes' density-of-states mass lighter.", "Coordinates of k are in the reciprocal axes of the conventional cell.", "The remaining notes are on the crystal's structure and ground state.", "r²SCAN+rVV10 puts Cu's and Ag's filled d levels too high, so such a compound's gap is typically 0.6 to 1.1 eV too narrow, and can close."], "caution": "Some of these results are doubtful; see the notes after them.", "values": {"electron_mass_mₑ": 0.66, "electron_masses_by_direction_mₑ": {"along a": 0.36, "along b": 0.86, "along c": 1.6}, "electron_density_of_states_mass_mₑ": 0.77, "effective_density_of_conduction_states_at_300_K_per_cm3": 1.7e+19, "conduction_bottom_at": "zone-boundary point k = (0, 1, 0)", "distance_to_the_next_conduction_band_eV": 0.03, "hole_mass_mₑ": 3.6, "hole_masses_by_direction_mₑ": {"along a": 1.6, "along c": 6.8, "along b": 22}, "hole_density_of_states_mass_mₑ": 5.5, "effective_density_of_valence_states_at_300_K_per_cm3": 3.3e+20, "valence_top_at": "zone-boundary point k = (0, 1, 0.5)", "distance_to_the_next_valence_band_eV": 0.0}, "structure": {"cell": {"a": 4.263, "b": 14.957, "c": 14.619}, "sites": [["Cs", "4c", 0, 0.0956, 0.25], ["La", "8f", 0, 0.3647, 0.064], ["Cu", "4c", 0, 0.8346, 0.25], ["Se", "4a", 0, 0, 0], ["Se", "8f", 0, 0.2631, 0.6143], ["S", "4c", 0, 0.4121, 0.25]], "relaxed_in": "r²SCAN+rVV10", "starting_structure": "a calculated one from the Open Quantum Materials Database"}, "ground_state": {"method": "r²SCAN+rVV10", "program": "dft", "energy_above_hull_meV_per_atom": 11, "magnetic_order": "none"}, "notes_on_the_results": {"notes": ["Two bands meet at the valence top, to within 5 meV.", "HSE06 puts the valence top at zone-boundary point k = (0, 1, 0), so the holes' masses may differ from these."]}, "run_times": {"this_property": ["r²SCAN+rVV10 single point with band energies, 6 runs (16 atoms, 24 k-points): from 11 s (bands at 40 k-points) to 59 s (bands at 320 k-points) on 16 vCPUs (Intel Xeon), summing to 3.5 min.", "r²SCAN+rVV10 single point with band energies (16 atoms, 24 k-points, bands at 1 k-point): 18 s on 4 vCPUs (Intel Xeon).", "BoltzTraP2, band interpolation and Boltzmann transport (16 atoms, 7 bands, 418 irreducible k-points): 10 s on 4 vCPUs (AMD EPYC).", "Together these used 58 vCPU-minutes."]}}